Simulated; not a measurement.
{"formula": "HfO2", "space_group": "P2_1/c", "property": "point defect", "of": {"defect": "Bi on Hf's site"}, "method": {"name": "r²SCAN supercell at one k-point, searched from several starting structures in PBEsol, relaxed in VASP, given its energies by single points in our DFT code, corrected for its size, and set against HSE06's band edges, with VASP's changes of energy in a larger supercell of 144 atoms", "program": "VASP 6.6.1 for the supercells' structures, with our DFT code for their energies, our DFT code for the band edges and the permittivity, and pydefect 0.10.1 for the correction", "known_error": "This sort of defect wasn't checked systematically, but donors' levels deeper than 0.1 eV were 0.4 eV from measured ones on average, and anion vacancies' 0.6 eV; formation energies were 0.5 eV off for Schottky and Frenkel pairs, nearly all in halides, and a like calculation of neutral oxygen vacancies was 0.8 eV off; those tests had no larger supercell. All those tests but the oxygen vacancies' had VASP's energies for the supercells, and not our DFT code's. The cells weren't relaxed again in our DFT code, which would usually change the energies only slightly. A capture's relaxation and emission peak are more sensitive to that."}, "notes": ["Charges from +1 to −1 were calculated, in a supercell of 72 atoms whose images lie 9.5 Å apart. There, at one mean-value k-point, away from Γ, VASP relaxed 21 defect structures with PBEsol, and then, with r²SCAN, the best at each charge that the defect held. A relaxation stops, often at its first step in the second functional, once it is predicted to gain under 4 meV more in the first or 8 meV in the second, and that gain is counted. One that runs out of steps may have up to 50 meV left. The size correction (after Kumagai and Oba) uses a static permittivity of 15 to 20 by axis.", "Spin–orbit coupling is left out, and could move a level in the 6p shell of Bi by half an eV or more, though hardly one in its 6s shell.", "The remaining notes are on the crystal's structure and ground state.", "The gap in r²SCAN is typically 20 to 30% too narrow, by our tests."], "caution": "Some of these results are doubtful; see the notes after them.", "values": {"host_band_gap_eV": 5.69, "stable_charges": [1, -1], "further_charges_may_be_stable": true, "transition_levels": [{"charges": "+1/-1", "above_valence_band_eV": 2.03, "below_conduction_band_eV": 3.66}], "formation_energy_with_fermi_level_at_valence_band_top_eV": {"+1": -0.54, "0": 1.53, "-1": 3.52}, "formation_energy_with_fermi_level_in_mid_gap_eV": 0.67, "growth_for_these_energies": {"favours_the_defect": "most", "chemical_potentials_from_elements_at_0_K_eV": {"Bi": -1.56, "Hf": -9.21}, "in_equilibrium_with": ["O₂ gas at 1000 K and 1 bar", "solid Bi₂O₃ from the Materials Project"]}, "capture_of_a_carrier": {"charge_before": 1, "captures": "electron", "zero_phonon_line_eV": 3.62, "relaxation_energy_eV": 0.96, "mean_phonon_energy_meV": 77, "huang_rhys_factor": 12.6, "classical_barrier_to_nonradiative_capture_eV": 1.83, "emission_peak_if_radiative_eV": 2.65, "emission_width_at_300_K_eV": 0.67}}, "structure": {"cell": {"a": 5.115, "b": 5.181, "c": 5.296, "beta": 99.48}, "sites": [["Hf", "4e", 0.2238, 0.0419, 0.2918], ["O", "4e", 0.0519, 0.7424, 0.5216], ["O", "4e", 0.4302, 0.1667, 0.6556]], "relaxed_in": "r²SCAN", "starting_structure": "a measured one from the Crystallography Open Database"}, "ground_state": {"method": "r²SCAN", "program": "our DFT code", "energy_above_hull_meV_per_atom": 0, "magnetic_order": "none"}, "notes_on_the_results": {"notes": ["Aligned by the mean electrostatic potential, HSE06's valence-band top lies 0.69 eV below r²SCAN's, and its conduction-band bottom 0.45 eV above r²SCAN's, whose gap is 4.55 eV with the supercell's settings. These values leave out spin–orbit coupling, which hardly changes the ground state's gap. Unless it is said below, a deep level stays put while those edges move, so its depth changes by that edge's shift.", "The formation energies and levels are from single points in our DFT code with r²SCAN, at the same k-point, on the structures that VASP relaxed: the perfect cell's and the defect's at charges of +1, 0 and −1, and also as the trapped hole distorts it. The elements' energies are our DFT code's too, as the chemical potentials are. The structures, the spins, the orbitals that decide which states count, the changes in the larger supercell and the relaxation that follows a capture are VASP's. So are r²SCAN's own gap and band edges above.", "With r²SCAN, VASP also relaxed the states that are stable or nearly so in a larger supercell, of 144 atoms whose images lie 12.4 Å apart, and corrected them likewise. That changed their energies by +0.02 eV at +1, −0.03 eV at 0, −0.02 eV at 0 with the hole trapped and −0.07 eV at −1. The results include those changes, while the structures, the relaxation that follows a capture and any other state's energy are the first cell's. Counting from the valence-band top, the first cell alone gave (+1/−1) at 2.07 eV.", "The level (+1/−1) takes more than one electron at once, but there the charge 0 lies 0.04 eV higher, so near that a negative U isn't shown.", "At a charge of +1, it has 7 O at 2.09 to 2.31 Å, where Hf had 7 O at 2.04 to 2.25 Å. At a charge of −1, it has 7 O at 2.18 to 2.49 Å, where Hf had 7 O at 2.04 to 2.25 Å.", "At a charge of +1 the defect can capture an electron from the conduction-band bottom, which frees 3.62 eV. The atoms then move, by 1.5 amu^½ Å in mass-weighted distance, and give 0.96 eV to phonons, so the emission peaks at 2.65 eV. Of that relaxation, 0.32 eV is the correction for the cell's size, mostly for the ions' polarisation beyond it. The motion and its forces are only those within the cell. By the forces that set off that motion, the phonons' mean energy is 77 meV, and so the Huang–Rhys factor is 13. That makes the band 0.64 eV wide at half its height in the cold, and 0.67 eV at 300 K. The two states' parabolas cross 1.8 eV up, which is the classical barrier to capture without light. Any error in HSE06's gap passes into these energies. This capture is at the level (+1/0), 2.07 eV above the valence-band top and 3.62 eV below the conduction-band bottom. That isn't among the levels above, since the state at a charge of 0 misses being stable by 0.04 eV where it comes nearest. In that state, with one unpaired electron and 63% of the atoms' spin on one Bi and four O, it has 7 O at 2.15 to 2.41 Å, where Hf had 7 O at 2.04 to 2.25 Å. Stiff modes rule the phonons' mean energy, so the Huang–Rhys factor is a lower bound. In our tests in GaN, this method's emission peaks were 0.15 to 0.9 eV too low.", "O₂ is taken as no richer than at 1000 K and 1 bar, and all else is at 0 K. With the Fermi level less than 0.54 eV above the valence-band top, or less than 2.17 eV below the conduction-band bottom, its energy is below zero, so it would form until it had pushed the Fermi level back.", "Only the nearest neighbours are listed, so longer bonds may be left out. HSE06 often makes so wide a gap too narrow, by a few tenths of an eV or, in the widest, by over 2 eV, so levels may lie further from one edge or both than is given, and one just inside the true gap may be missed. The edges' error also passes into the formation energies of charged states, and of those with a shallow or localised carrier.", "The functionals r²SCAN and HSE06 agree that this defect can turn positive (a donor level) or negative (an acceptor level), and that it is stable at a charge of +1 and −1. A level counts here however deep it is, and needn't dope the crystal. Further charges may be stable in each. The one level that can be compared is (+1/−1): r²SCAN and HSE06 put it 36% and 32% of the way up their gaps, and differ by 4% of the gap. These results aren't independent: the hybrid starts from r²SCAN's structures and spins and tries no other charge, and r²SCAN takes HSE06's band edges. The defect wasn't calculated in DD-RSH-CAM. The programs differ too, since r²SCAN's energies are our DFT code's and a hybrid's are VASP's, which can account for part of any disagreement. In r²SCAN, the two programs put this defect's levels up to 0.14 eV apart, or 2.4% of the gap."]}, "run_times": {"this_property": ["Our DFT code, r²SCAN single point, 6 runs: from 15 s (12 atoms, 72 k-points) to 2.0 min (72 atoms, 1 k-point, spin-polarised) on 4 vCPUs (Intel Xeon), summing to 5.6 min.", "Our DFT code, HSE06 single point with band energies (12 atoms, 40 k-points, bands at 5 k-points): 63 s on 16 vCPUs (Intel Xeon).", "Our DFT code, r²SCAN single point with band energies, 2 runs (12 atoms, 126 k-points): 9 s (bands at 16 k-points) and 15 s (bands at 4 k-points) on 4 vCPUs (Intel Xeon).", "Our DFT code, r²SCAN DFPT Γ-point phonons, permittivity and Born charges with their ground state (12 atoms, 72 k-points, further k-points of its own for the field's response): 29 s on 16 vCPUs (Intel Xeon).", "pydefect, finite-size charge corrections, 33 runs: 2 to 3 s each on 4 vCPUs (AMD EPYC), summing to 83 s.", "Its runs, timed or not, include those on the perfect crystal, and any on an element, but not those behind its hull of competing phases."]}}